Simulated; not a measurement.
{"formula": "TiAs2", "space_group": "Pnnm", "property": "electric field gradients and quadrupole couplings", "method": {"name": "r²SCAN", "program": "dft", "known_error": "In our tests on 74 crystals, 83 quadrupole couplings of various elements lay typically 10% from the measured ones, and within 25% four times in five, though small ones can be far off."}, "notes": ["The gradients are for atoms at rest. Vzz is the tensor's principal value of largest size. A coupling is the size of eQVzz/h, for the isotope's tabulated quadrupole moment Q (Stone, IAEA, INDC(NDS)-0833, 2021). A site's number counts its element's sites in the structure's order."], "caution": "Some of these results are doubtful; see the notes after them.", "values": {"sites": {"Ti1": {"Vzz_1e21_V_per_m2": -0.53, "asymmetry": 0.54, "isotope": "49Ti", "quadrupole_coupling_size_MHz": 3.14, "highest_NQR_line_MHz": 0.652}, "Ti2": {"Vzz_1e21_V_per_m2": -2.11, "asymmetry": 0.78, "isotope": "49Ti", "quadrupole_coupling_size_MHz": 12.6, "highest_NQR_line_MHz": 2.52}, "As1": {"Vzz_1e21_V_per_m2": -16.7, "asymmetry": 0.94, "Vzz_axis": "at 77° to its shortest bond (to As)", "isotope": "75As", "quadrupole_coupling_size_MHz": 126, "highest_NQR_line_MHz": 71.6}, "As2": {"Vzz_1e21_V_per_m2": -22.6, "asymmetry": 0.44, "Vzz_axis": "at 42° to its shortest bond (to Ti)", "isotope": "75As", "quadrupole_coupling_size_MHz": 170, "highest_NQR_line_MHz": 87.7}, "As3": {"Vzz_1e21_V_per_m2": -18.8, "asymmetry": 0.87, "Vzz_axis": "at 17° to its shortest bond (to Ti)", "isotope": "75As", "quadrupole_coupling_size_MHz": 141, "highest_NQR_line_MHz": 79.2}, "As4": {"Vzz_1e21_V_per_m2": 6.32, "asymmetry": 0.31, "Vzz_axis": "towards a neighbouring As", "isotope": "75As", "quadrupole_coupling_size_MHz": 47.5, "highest_NQR_line_MHz": 24.2}}}, "structure": {"cell": {"a": 8.936, "b": 13.234, "c": 3.49}, "sites": [["Ti", "4g", 0.0173, 0.2474, 0], ["Ti", "4g", 0.1725, 0.9927, 0], ["As", "4g", 0.1136, 0.4419, 0], ["As", "4g", 0.276, 0.8026, 0], ["As", "4g", 0.332, 0.164, 0], ["As", "4g", 0.4886, 0.5997, 0]], "relaxed_in": "r²SCAN", "starting_structure": "a calculated one from the Materials Project"}, "ground_state": {"method": "r²SCAN", "program": "dft", "energy_above_hull_meV_per_atom": 11, "magnetic_order": "none"}, "notes_on_the_results": {"notes": ["By Löwdin's projections, As1's p orbital along the axis of Vzz holds 1.33 electrons, and the two across it 1.07 each on average; As2's p orbital along the axis of Vzz holds 1.35 electrons, and the two across it 1.03 each on average; As3's p orbital along the axis of Vzz holds 1.35 electrons, and the two across it 1.08 each on average. These counts move charge from anions to cations, so they compare only between sites with like neighbours, and to about 0.03 electron. In our tests such counts followed large changes of a gradient, but not always those of about 10%.", "At Ti1 and Ti2, a coarser mesh of k-points may change the gradient by up to a quarter, or by 0.04 × 10²¹ V/m² where it is small.", "Where the asymmetry is near 1, Vzz's sign and axis say little."]}, "run_times": {"this_property": ["r²SCAN single point with electric field gradients, 2 runs (24 atoms): 34 s (240 k-points) and 43 s (480 k-points) on 16 vCPUs (AMD EPYC).", "r²SCAN single point (24 atoms, 240 k-points): 40 s on 16 vCPUs (AMD EPYC).", "Together these used 31 vCPU-minutes."]}}